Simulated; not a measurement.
{"material": "Cmcm HfGe₂(010) on P6₃22 Ni₃N(0001)", "family": "joints between two conductors", "design": {"substrate": "Ni3N", "film": "HfGe2", "fit": 1}, "method": "One abrupt interface between two stoichiometric slabs in vacuum, at 0 K, with the film strained to the substrate. Indices are on the axes of each space group's standard setting. Each crystal was relaxed beforehand in r²SCAN+rVV10 in VASP. The learned potential PET-MAD ranked its faces and endings, and with D3 chose the arrangement, and but for magnetic metals and some other magnets set the film's thinning and inner displacements and each slab's far face, which DFT holds as they are. r²SCAN+rVV10 in our DFT code (PAW, 480 eV, dipole correction) relaxed up to 6 Å on each side of the interface, and the same atoms of each slab alone, for up to three pairs of endings. The values are those of the pair with the highest work of separation less the cost of its two cuts, which is the potential's less what the bare slabs gain in DFT.", "check_against_measurements": {"summary": "The works were compared with published values for 30 pairs. The 6 pairs of solid elements, whose values rest on estimated surface energies, were 0.27 J/m² off (root mean square), but the 24 of a metal on a carbide, nitride or boride, mostly measured as liquid drops and then raised by 28% (the median by which the solid metals' calculated surface energies exceed their liquids' measured surface tensions), were 1.3 J/m² too high on average, and their differences hardly beat predicting none (1.15 against 1.26 J/m²). The work functions of 41 faces, nearly all of elements, were 0.31 eV off, and 0.11 eV too low on average. Works between other compounds, and the distance, are unchecked. About a fifth of the library was added after this comparison: most of its magnets, ordered alloys and semimetals, every crystal of over 24 atoms, and those with Pr, Nd or a noble gas.", "properties": {"work of separation": {"bar": "missed, with an error in a change of 1.18 J/m², against a bar of 0.45 and 1.44 for predicting no change", "least_change_taken_as_resolved": "1.45 J/m²"}, "contact potential": {"bar": "missed, with an error in a change of 0.41 eV, against a bar of 0.30 and 0.82 for predicting no change", "least_change_taken_as_resolved": "0.45 eV"}}}, "warnings": ["Nothing tests how far the two crystals would react in time, or whether this interface could be grown. Other faces, endings or oxygen contents can give very different values."], "substrate": {"formula": "Ni3N", "space_group": "P6_322", "lattice_lengths_A": [4.57, 4.57, 4.228], "face": "(0001)", "cells_in_the_ending": 1, "outer_planes_before_relaxing": "Ni₃, N at 1.1 Å, Ni₃ at 2.1 Å", "on_the_relaxed_bare_face": "each element's outermost atom lies at a depth of 0.0 Å for Ni and 0.8 Å for N", "bare_work_function_eV": 5.29}, "film": {"formula": "HfGe2", "space_group": "Cmcm", "lattice_lengths_A": [3.78, 14.938, 3.733], "face": "(010)", "cells_in_the_ending": 1, "outer_planes_before_relaxing": "Hf, Ge at 0.7 Å, Ge at 2.5 Å", "on_the_relaxed_bare_face": "each element's outermost atom lies at a depth of 0.0 Å for Ge and 0.2 Å for Hf", "note": "The lattice lengths are the unstrained crystal's, and the bare levels the strained film's.", "bare_work_function_eV": 3.73}, "fit": "6 cells of HfGe₂(010) on 5 of Ni₃N(0001), with [100] along [1-100], in 90.4 Å² and 192 atoms; the film is strained by +4.7% and +2.0% in the plane and −2.5% along its normal", "values": {"work_of_separation_J_per_m2": 3.96, "shortest_distance_across_A": 2.38, "contact_potential_eV": -1.56}, "standard_errors": {}, "definitions": {"work_of_separation_J_per_m2": "The energy to part the interface into two relaxed slabs, with the film still strained.", "shortest_distance_across_A": "The shortest distance between an atom of the substrate and one of the film.", "contact_potential_eV": "The film's work function less the substrate's, on the bare faces that join."}, "search": ["the learned potential PET-MAD, with D3's dispersion, relaxed 32 placings of 4 pairs of endings, and has a work of separation of 3.80 J/m² for this one", "Ni₃N ends, before relaxing and in one cell of its face, in Ni₃, N at 1.1 Å, Ni₃ at 2.1 Å", "HfGe₂ ends, before relaxing and in one cell of its face, in Hf, Ge at 0.7 Å, Ge at 2.5 Å"], "other_endings": ["in the same DFT with HfGe₂ ending in Ge₂, Hf at 2.2 Å, Ge at 2.9 Å, which ranks 0.20 J/m² behind: contact potential −0.20 eV and work of separation 3.76 J/m², with a bare work function of 5.09 eV for HfGe₂ and Ge–Ni nearest across (its joined cell's furthest atom, of Ni, moved 0.48 Å)", "in the same DFT with Ni₃N ending in N, Ni₃ at 1.1 Å, N at 2.1 Å, which ranks 0.66 J/m² behind: contact potential −1.90 eV and work of separation 3.31 J/m², with a bare work function of 5.63 eV for Ni₃N and Hf–N nearest across (its joined cell's furthest atom, of Hf, moved 0.32 Å)"], "bonding": "shortest distance across 2.38 Å (Ge–Ni, the film's atom first); contacts within 1.17 times their covalent radii and 0.7 Å of both atoms' shortest: Ge–Ni 15.5 per nm² at 2.38–2.69 Å, Hf–Ni 18.8 per nm² at 2.43–3.09 Å", "structure": {"cell_A": [[0.0, 7.916, 0.0], [-11.426, -3.958, 0.0], [0.0, 0.0, 40.32]], "symbols": "N Ni Ni Ni N Ni Ni Ni N Ni Ni Ni N Ni Ni Ni N Ni Ni Ni N Ni Ni Ni N Ni Ni Ni N Ni Ni Ni N Ni Ni Ni N Ni Ni Ni N Ni Ni Ni N Ni Ni Ni N Ni Ni Ni N Ni Ni Ni N Ni Ni Ni N Ni Ni Ni N Ni Ni Ni N Ni Ni Ni N Ni Ni Ni N Ni Ni Ni N Ni Ni Ni N Ni Ni Ni N Ni Ni Ni N Ni Ni Ni N Ni Ni Ni N Ni Ni Ni N Ni Ni Ni N Ni Ni Ni N Ni Ni Ni N Ni Ni Ni Ge Ge Hf Ge Ge Hf Ge Ge Hf Ge Ge Hf Ge Ge Hf Ge Ge Hf Ge Ge Hf Ge Ge Hf Ge Ge Hf Ge Ge Hf Ge Ge Hf Ge Ge Hf Ge Ge Hf Ge Ge Hf Ge Ge Hf Ge Ge Hf Ge Ge Hf Ge Ge Hf Ge Ge Hf Ge Ge Hf Ge Ge Hf Ge Ge Hf Ge Ge Hf Ge Ge Hf", "substrate_atoms": 120, "positions_from_the_learned_potential_A": [[-9.14, 2.64, 7.29], [-6.08, -0.03, 8.18], [-10.64, 2.67, 8.19], [-8.41, 1.32, 8.18], [-6.86, 1.32, 9.22], [-9.9, 1.29, 10.31], [-7.6, 2.66, 10.31], [-7.64, 0.01, 10.31], [-9.14, 2.64, 11.35], [-6.07, 0.0, 12.41], [-10.68, 2.66, 12.41], [-8.39, 1.3, 12.41], [-6.86, 1.32, 13.46], [-9.89, 1.29, 14.51], [-7.63, 2.66, 14.49], [-7.65, 0.0, 14.52], [-9.16, 2.63, 15.56], [-6.07, -0.02, 16.63], [-10.71, 2.65, 16.58], [-8.4, 1.31, 16.63], [-6.87, 1.35, 17.67], [-9.86, 1.38, 18.64], [-7.53, 2.56, 18.99], [-7.59, 0.01, 18.72], [-4.57, 2.64, 7.29], [-1.51, -0.03, 8.18], [-6.07, 2.67, 8.19], [-3.84, 1.32, 8.18], [-2.29, 1.32, 9.22], [-5.33, 1.29, 10.31], [-3.02, 2.66, 10.31], [-3.07, 0.01, 10.31], [-4.57, 2.64, 11.35], [-1.5, 0.0, 12.41], [-6.11, 2.66, 12.41], [-3.82, 1.3, 12.41], [-2.29, 1.32, 13.46], [-5.31, 1.28, 14.5], [-3.03, 2.67, 14.49], [-3.07, 0.0, 14.52], [-4.57, 2.64, 15.54], [-1.52, -0.0, 16.67], [-6.16, 2.64, 16.51], [-3.76, 1.34, 16.6], [-2.28, 1.36, 17.75], [-5.25, 1.4, 18.49], [-3.0, 2.6, 18.98], [-3.16, 0.08, 18.78], [-6.85, -1.32, 7.29], [-3.8, 3.93, 8.18], [-8.36, -1.29, 8.19], [-6.13, 5.28, 8.18], [-4.57, 5.28, 9.22], [-7.62, 5.25, 10.31], [-5.31, -1.3, 10.31], [-5.36, 3.97, 10.31], [-6.86, -1.32, 11.35], [-3.78, 3.96, 12.41], [-8.39, -1.3, 12.41], [-6.11, 5.25, 12.41], [-4.57, 5.28, 13.46], [-7.61, 5.25, 14.52], [-5.32, -1.29, 14.51], [-5.37, 3.96, 14.5], [-6.86, -1.31, 15.56], [-3.74, 3.93, 16.58], [-8.36, -1.32, 16.64], [-6.1, 5.28, 16.6], [-4.56, 5.25, 17.64], [-7.56, 5.12, 18.73], [-5.32, -1.38, 18.81], [-5.35, 3.83, 18.47], [-11.42, -1.32, 7.29], [-8.37, 3.93, 8.18], [-1.5, 2.67, 8.19], [-10.7, -2.64, 8.18], [-9.14, -2.64, 9.22], [-0.76, 1.29, 10.31], [-9.88, -1.3, 10.31], [-9.93, 3.97, 10.31], [-11.43, -1.32, 11.35], [-8.35, 3.96, 12.41], [-1.54, 2.66, 12.41], [-10.68, -2.66, 12.41], [-9.14, -2.64, 13.46], [-0.75, 1.29, 14.52], [-9.89, -1.3, 14.51], [-9.94, 3.96, 14.52], [-11.42, -1.32, 15.57], [-8.35, 3.9, 16.64], [-1.53, 2.66, 16.63], [-10.65, -2.64, 16.62], [-9.11, -2.69, 17.7], [-0.68, 1.34, 18.68], [-9.75, -1.29, 18.74], [-9.99, 3.9, 18.67], [-2.28, 6.6, 7.29], [-10.65, -0.03, 8.18], [-3.79, -1.29, 8.19], [-1.56, 5.28, 8.18], [-0.0, 5.28, 9.22], [-3.05, 5.25, 10.31], [-0.74, 6.61, 10.31], [-0.79, 3.97, 10.31], [-2.28, 6.6, 11.35], [-10.64, 0.0, 12.41], [-3.82, -1.3, 12.41], [-1.54, 5.25, 12.41], [0.0, 5.28, 13.46], [-3.03, 5.27, 14.52], [-0.76, 6.62, 14.51], [-0.79, 3.96, 14.52], [-2.29, 6.61, 15.58], [-10.61, -0.02, 16.62], [-3.81, -1.27, 16.66], [-1.55, 5.26, 16.62], [-0.01, 5.27, 17.67], [-3.02, 5.14, 18.7], [-0.9, 6.56, 18.74], [-0.68, 3.86, 18.67], [-1.48, 2.55, 32.97], [-3.38, 4.53, 33.03], [-3.38, 2.54, 30.73], [-1.48, 4.52, 30.49], [-3.38, 0.57, 28.56], [-1.48, 2.54, 27.93], [-1.48, 4.52, 25.8], [-3.38, 2.54, 25.8], [-3.38, 4.54, 23.7], [-1.38, 2.54, 22.97], [-3.36, 2.56, 21.36], [-1.51, 0.49, 20.93], [-1.48, 6.51, 32.97], [-3.38, 0.57, 33.03], [-3.38, 6.5, 30.73], [-1.48, 0.56, 30.49], [-3.38, 4.52, 28.56], [-1.48, 6.5, 27.93], [-1.48, 0.57, 25.8], [-3.38, 6.5, 25.8], [-3.38, 0.54, 23.7], [-1.49, 6.5, 22.95], [-3.46, 6.5, 20.64], [-1.53, 4.62, 20.92], [-5.29, 2.55, 32.97], [-7.19, 4.53, 33.03], [-7.19, 2.54, 30.73], [-5.29, 4.52, 30.49], [-7.19, 0.57, 28.56], [-5.29, 2.54, 27.93], [-5.29, 4.52, 25.8], [-7.19, 2.54, 25.8], [-7.2, 4.54, 23.7], [-5.29, 2.54, 23.14], [-7.22, 2.55, 21.36], [-5.26, 0.64, 20.82], [-5.29, -1.41, 32.97], [-7.19, 0.57, 33.03], [-7.19, -1.41, 30.73], [-5.29, 0.56, 30.49], [-7.19, 4.52, 28.56], [-5.29, -1.41, 27.93], [-5.29, 0.57, 25.8], [-7.19, -1.41, 25.8], [-7.2, 0.54, 23.7], [-5.29, -1.42, 22.82], [-7.08, -1.4, 20.62], [-5.29, 4.45, 20.84], [-9.1, 2.55, 32.97], [-11.0, -3.38, 33.03], [-11.0, 2.54, 30.73], [-9.1, 4.52, 30.49], [-11.0, 0.57, 28.56], [-9.1, 2.54, 27.93], [-9.1, 4.52, 25.8], [-11.0, 2.54, 25.8], [-11.0, -3.4, 23.69], [-9.2, 2.54, 22.96], [-10.89, 2.56, 20.68], [-9.07, 0.48, 20.89], [-9.1, -1.41, 32.97], [-11.0, 0.57, 33.03], [-11.0, -1.41, 30.73], [-9.1, 0.56, 30.49], [-11.0, -3.39, 28.56], [-9.1, -1.41, 27.93], [-9.1, 0.57, 25.8], [-11.0, -1.41, 25.8], [-11.0, 0.56, 23.7], [-9.09, -1.41, 22.93], [-11.13, -1.39, 20.67], [-9.05, 4.62, 20.92]], "relaxed_positions_A": [[-9.14, 2.64, 7.29], [-6.08, -0.03, 8.18], [-10.64, 2.67, 8.19], [-8.41, 1.32, 8.18], [-6.86, 1.32, 9.22], [-9.9, 1.29, 10.31], [-7.6, 2.66, 10.31], [-7.64, 0.01, 10.31], [-9.14, 2.64, 11.35], [-6.07, 0.0, 12.41], [-10.68, 2.66, 12.41], [-8.39, 1.3, 12.41], [-6.86, 1.32, 13.46], [-9.9, 1.29, 14.51], [-7.63, 2.66, 14.49], [-7.64, 0.01, 14.52], [-9.16, 2.63, 15.57], [-6.07, -0.01, 16.63], [-10.72, 2.65, 16.57], [-8.38, 1.31, 16.63], [-6.87, 1.36, 17.71], [-9.85, 1.41, 18.62], [-7.54, 2.57, 18.99], [-7.59, 0.0, 18.73], [-4.57, 2.64, 7.29], [-1.51, -0.03, 8.18], [-6.07, 2.67, 8.19], [-3.84, 1.32, 8.18], [-2.29, 1.32, 9.22], [-5.33, 1.29, 10.31], [-3.02, 2.66, 10.31], [-3.07, 0.01, 10.31], [-4.57, 2.64, 11.35], [-1.5, 0.0, 12.41], [-6.11, 2.66, 12.41], [-3.82, 1.3, 12.41], [-2.29, 1.32, 13.46], [-5.32, 1.29, 14.51], [-3.03, 2.66, 14.5], [-3.07, 0.01, 14.52], [-4.57, 2.63, 15.56], [-1.52, -0.0, 16.68], [-6.16, 2.64, 16.53], [-3.76, 1.34, 16.61], [-2.28, 1.35, 17.77], [-5.25, 1.39, 18.53], [-2.98, 2.63, 18.95], [-3.15, 0.05, 18.76], [-6.85, -1.32, 7.29], [-3.8, 3.93, 8.18], [-8.36, -1.29, 8.19], [-6.13, 5.28, 8.18], [-4.57, 5.28, 9.22], [-7.62, 5.25, 10.31], [-5.31, -1.3, 10.31], [-5.36, 3.97, 10.31], [-6.86, -1.32, 11.35], [-3.78, 3.96, 12.41], [-8.39, -1.3, 12.41], [-6.11, 5.25, 12.41], [-4.57, 5.28, 13.46], [-7.61, 5.25, 14.52], [-5.32, -1.29, 14.51], [-5.36, 3.96, 14.51], [-6.86, -1.31, 15.56], [-3.75, 3.94, 16.59], [-8.36, -1.32, 16.64], [-6.1, 5.28, 16.6], [-4.56, 5.26, 17.66], [-7.55, 5.13, 18.74], [-5.33, -1.36, 18.79], [-5.33, 3.84, 18.5], [-11.42, -1.32, 7.29], [-8.37, 3.93, 8.18], [-1.5, 2.67, 8.19], [-10.7, -2.64, 8.18], [-9.14, -2.64, 9.22], [-0.76, 1.29, 10.31], [-9.88, -1.3, 10.31], [-9.93, 3.97, 10.31], [-11.43, -1.32, 11.35], [-8.35, 3.96, 12.41], [-1.54, 2.66, 12.41], [-10.68, -2.66, 12.41], [-9.14, -2.64, 13.46], [-0.75, 1.29, 14.54], [-9.89, -1.3, 14.51], [-9.93, 3.96, 14.52], [-11.42, -1.32, 15.58], [-8.36, 3.91, 16.66], [-1.53, 2.65, 16.63], [-10.63, -2.63, 16.62], [-9.1, -2.67, 17.73], [-0.67, 1.34, 18.68], [-9.79, -1.28, 18.74], [-9.99, 3.9, 18.67], [-2.28, 6.6, 7.29], [-10.65, -0.03, 8.18], [-3.79, -1.29, 8.19], [-1.56, 5.28, 8.18], [-0.0, 5.28, 9.22], [-3.05, 5.25, 10.31], [-0.74, 6.61, 10.31], [-0.79, 3.97, 10.31], [-2.28, 6.6, 11.35], [-10.64, 0.0, 12.41], [-3.82, -1.3, 12.41], [-1.54, 5.25, 12.41], [0.0, 5.28, 13.46], [-3.04, 5.27, 14.52], [-0.76, 6.62, 14.51], [-0.78, 3.96, 14.53], [-2.29, 6.61, 15.58], [-10.6, -0.01, 16.62], [-3.81, -1.29, 16.64], [-1.54, 5.27, 16.62], [-0.01, 5.27, 17.68], [-3.02, 5.18, 18.71], [-0.88, 6.54, 18.77], [-0.68, 3.87, 18.65], [-1.48, 2.54, 33.01], [-3.38, 4.52, 33.06], [-3.39, 2.53, 30.77], [-1.48, 4.51, 30.53], [-3.38, 0.55, 28.6], [-1.48, 2.53, 27.97], [-1.48, 4.51, 25.84], [-3.39, 2.53, 25.84], [-3.38, 4.51, 23.73], [-1.42, 2.53, 23.04], [-3.38, 2.54, 21.34], [-1.51, 0.52, 20.92], [-1.48, 6.49, 33.01], [-3.38, 0.56, 33.06], [-3.39, 6.49, 30.77], [-1.48, 0.55, 30.53], [-3.38, 4.51, 28.6], [-1.48, 6.49, 27.97], [-1.48, 0.55, 25.84], [-3.39, 6.49, 25.84], [-3.39, 0.54, 23.73], [-1.49, 6.48, 22.96], [-3.44, 6.5, 20.69], [-1.54, 4.55, 20.9], [-5.29, 2.54, 33.01], [-7.19, 4.52, 33.06], [-7.19, 2.53, 30.77], [-5.29, 4.51, 30.53], [-7.19, 0.55, 28.6], [-5.29, 2.53, 27.97], [-5.29, 4.51, 25.84], [-7.19, 2.53, 25.84], [-7.2, 4.51, 23.73], [-5.29, 2.54, 23.16], [-7.2, 2.53, 21.35], [-5.26, 0.62, 20.84], [-5.29, -1.42, 33.01], [-7.19, 0.56, 33.06], [-7.19, -1.43, 30.77], [-5.29, 0.55, 30.53], [-7.19, 4.51, 28.6], [-5.29, -1.43, 27.97], [-5.29, 0.55, 25.84], [-7.19, -1.43, 25.84], [-7.19, 0.55, 23.72], [-5.29, -1.43, 22.88], [-7.11, -1.4, 20.66], [-5.3, 4.45, 20.85], [-9.1, 2.54, 33.01], [-11.0, -3.4, 33.06], [-11.0, 2.53, 30.77], [-9.1, 4.51, 30.53], [-11.0, 0.55, 28.6], [-9.1, 2.53, 27.97], [-9.1, 4.51, 25.84], [-11.0, 2.53, 25.84], [-11.01, -3.41, 23.71], [-9.16, 2.53, 23.03], [-10.94, 2.56, 20.76], [-9.08, 0.52, 20.87], [-9.1, -1.42, 33.01], [-11.0, 0.56, 33.06], [-11.0, -1.43, 30.77], [-9.1, 0.55, 30.53], [-11.0, -3.41, 28.6], [-9.1, -1.43, 27.97], [-9.1, 0.55, 25.84], [-11.0, -1.43, 25.84], [-11.0, 0.55, 23.71], [-9.09, -1.42, 22.94], [-11.08, -1.42, 20.75], [-9.04, 4.55, 20.92]], "largest_force_eV_per_A": 0.054}, "run_times": ["structure search with the learned potential PET-MAD and D3 (192 atoms): 344 s on 16 vCPUs (AMD EPYC).", "r²SCAN+rVV10 relaxation of a slab in our DFT code, 7 runs (72 to 192 atoms): 135 to 809 s each on 16 vCPUs (AMD EPYC, Intel Xeon).", "r²SCAN+rVV10 single point of a slab in our DFT code, 3 runs (192 atoms): 372 to 592 s each on 60 vCPUs (AMD EPYC, Intel Xeon).", "r²SCAN+rVV10 single point of a slab in our DFT code, 4 runs (72 to 120 atoms): 121 to 256 s each on 16 vCPUs (AMD EPYC)."]}